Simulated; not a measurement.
{"formula": "Y4SnGeTe2", "space_group": "I-4m2", "property": "orbital make-up of the electronic states", "method": {"name": "r²SCAN+rVV10, with Löwdin's projections of the states", "program": "our DFT code", "known_error": "In our tests on 61 crystals, our DFT code and VASP agreed within 0.05 eV on a centre and 1 point on a share nine times in ten, but another choice of orbitals often changes a share by 10 to 60% of itself, and typically moves a centre by 0.1 eV, or by 0.3 for an early metal's d and 0.7 for a metal's p."}, "notes": ["Our DFT code projects the states on free atoms' orbitals, made orthogonal by Löwdin's method, and our own script averages over energy, so counts and shares are approximate.", "A shell's centre is the mean energy of the middle 80% of its filled states, over all its element's atoms, and its marks are the means around their 10% and 90% points. Its count includes its share of the bonds, so a formally empty shell has one too.", "Energies are from the Fermi level, and states are counted down to −17 eV. A shell may have gaps between its marks, so its centre is a mean and needn't be a level. Weight in a distant band can pull a mark far out, and the centre too.", "Densities of states are of both spins, and are converged to about 5%, except beside narrow peaks and in dips. Those at the Fermi level are averaged over about 0.1 eV, so beside a steep edge they take in its tail.", "The rest of the states lies in shells that aren't named, such as most elements' outer s, or in no orbital, as between the atoms. Most metals' empty p shells aren't projected on, so their neighbours' counts and shares take in part of that weight.", "The d shell of Y is wide enough to take in part of the neighbours' states, so its weight in the filled states and at the Fermi level can be too high.", "These states are calculated without spin–orbit coupling, which would split Sn 5p and Te 5p."], "values": {"filled_shells": {"Y 4d": {"electrons_per_atom": 2.0, "centre_eV": -2.42, "lower_mark_eV": null, "upper_mark_eV": -0.6}, "Sn 5s": {"electrons_per_atom": 1.4, "centre_eV": -7.04, "lower_mark_eV": -7.4, "upper_mark_eV": -5.7}, "Sn 5p": {"electrons_per_atom": 3.3, "centre_eV": -1.35, "lower_mark_eV": -3.2, "upper_mark_eV": -0.6}, "Ge 4s": {"electrons_per_atom": 1.4, "centre_eV": -7.76, "lower_mark_eV": -8.0, "upper_mark_eV": -6.6}, "Ge 4p": {"electrons_per_atom": 3.3, "centre_eV": -1.32, "lower_mark_eV": -2.7, "upper_mark_eV": -0.6}, "Te 5s": {"electrons_per_atom": 1.6, "centre_eV": -12.07, "lower_mark_eV": -12.3, "upper_mark_eV": -11.6}, "Te 5p": {"electrons_per_atom": 4.5, "centre_eV": -3.76, "lower_mark_eV": -4.6, "upper_mark_eV": -2.4}}, "states_at_the_fermi_level_per_eV_per_atom": 0.13, "mean_states_per_eV_per_atom_in_ranges_from_the_fermi_level": {"−1.5 to 0 eV": 0.66, "−0.3 to 0 eV": 0.14, "0 to 0.3 eV": 0.13, "0 to 1.5 eV": 0.29}, "shares_at_the_fermi_level_percent": {"Y 4d": 57, "Sn 5p": 18, "Ge 4p": 13, "Te 5p": 9, "the rest": 3}, "states_at_the_fermi_level_per_eV_per_atom_of_its_element": {"Y 4d": 0.15, "Sn 5s": 0.001, "Sn 5p": 0.18, "Ge 4s": 0.0, "Ge 4p": 0.13, "Te 5s": 0.0, "Te 5p": 0.046}}, "structure": {"cell": {"a": 6.098, "c": 12.277}, "sites": [["Y", "4e", 0, 0, 0.2454], ["Y", "4f", 0, 0.5, 0.0148], ["Sn", "2a", 0, 0, 0], ["Ge", "2c", 0, 0.5, 0.25], ["Te", "2b", 0, 0, 0.5], ["Te", "2d", 0, 0.5, 0.75]], "relaxed_in": "r²SCAN+rVV10", "starting_structure": "a calculated one from the Alexandria database"}, "ground_state": {"method": "r²SCAN+rVV10", "program": "our DFT code", "energy_above_hull_meV_per_atom": 35, "magnetic_order": "none"}, "notes_on_the_results": {"notes": ["Part of Y 4d lies far down, among the s bands, which pull its lower mark down to −7.4 eV, so that isn't given as a value.", "Within 1.5 eV of the Fermi level the density of states, per eV and atom and averaged over about 0.1 eV, is highest (1.13) at −0.95 eV. It stays above half of that from −2.03 to −0.53 eV, which reaches beyond those 1.5 eV. Within 1.5 eV of the Fermi level it is lowest (0.12) at −0.10 eV."]}, "run_times": {"this_property": ["Our DFT code, r²SCAN+rVV10 single point with density of states (8 atoms, 7×7×7 k-mesh, 12×12×12 k-mesh for the density of states): 36 s on 16 vCPUs (AMD EPYC)."]}}